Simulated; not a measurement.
{"formula": "SrMo3O6(PO4)2", "space_group": "P2_1/m", "property": "electric field gradients and quadrupole couplings", "method": {"name": "r²SCAN+U (U = 2.7 eV on Mo)", "program": "dft", "known_error": "In our tests on 74 crystals, none a known magnet or with a U, 83 quadrupole couplings lay typically 10% from the measured ones, but small ones can be far off, and in four salts with nearly degenerate d orbitals Fe's Mössbauer splittings were mostly 1.6 to 3 times too large."}, "notes": ["The gradients are for atoms at rest. Vzz is the tensor's principal value of largest size. A coupling is the size of eQVzz/h, for the isotope's tabulated quadrupole moment Q (Stone, IAEA, INDC(NDS)-0833, 2021). A site's number counts its element's sites in the structure's order.", "The gradients are those of the magnetic state, whose order, uneven filling of the orbitals or slight distortion can give a site a gradient or an asymmetry that the structure's symmetry forbids. Where it makes a site's atoms differ, the largest is given. An NQR line leaves out the hyperfine field of that order, which would split it.", "The remaining notes are on the crystal's structure and ground state.", "The gap in r²SCAN+U may be too narrow, but a U on Mo or W can also open a gap in a crystal that is really a metal.", "r²SCAN+U can choose the wrong magnetic order, or give one to a crystal that really has none.", "A U can give moments to a compound with one d electron that really has none, as it does the metal SrVO₃, and VO₂, whose ions really pair."], "caution": "Some of these results are doubtful; see the notes after them.", "structure": {"cell": {"a": 8.36, "b": 6.441, "c": 10.668, "beta": 112.74}, "sites": [["Sr", "2e", 0.0111, 0.25, 0.2471], ["Mo", "2e", 0.3352, 0.25, 0.8766], ["Mo", "2e", 0.748, 0.25, 0.5126], ["Mo", "2e", 0.7613, 0.25, 0.8337], ["P", "2e", 0.3431, 0.25, 0.5612], ["P", "2e", 0.3785, 0.25, 0.1998], ["O", "2e", 0.2742, 0.25, 0.6739], ["O", "2e", 0.4377, 0.25, 0.0805], ["O", "2e", 0.5349, 0.25, 0.3331], ["O", "2e", 0.5412, 0.25, 0.6149], ["O", "2e", 0.5589, 0.25, 0.8848], ["O", "2e", 0.8717, 0.25, 0.7029], ["O", "2e", 0.8944, 0.25, 0.4392], ["O", "2e", 0.9289, 0.25, 0.9854], ["O", "4f", 0.2154, 0.0269, 0.861], ["O", "4f", 0.2594, 0.0637, 0.1921], ["O", "4f", 0.2648, 0.0633, 0.4664]], "relaxed_in": "r²SCAN+U (U = 2.7 eV on Mo)", "starting_structure": "a measured one from the Crystallography Open Database"}, "values": {"sites": {"Sr": {"Vzz_1e21_V_per_m2": 3.69, "asymmetry": 0.41, "isotope": "87Sr", "quadrupole_coupling_size_MHz": 27.2, "highest_NQR_line_MHz": 4.48}, "Mo1": {"Vzz_1e21_V_per_m2": 15.1, "asymmetry": 0.59, "isotope": "95Mo", "quadrupole_coupling_size_MHz": 8.02, "highest_NQR_line_MHz": 2.27}, "Mo2": {"Vzz_1e21_V_per_m2": 15.6, "asymmetry": 0.59, "isotope": "95Mo", "quadrupole_coupling_size_MHz": 8.28, "highest_NQR_line_MHz": 2.35}, "Mo3": {"Vzz_1e21_V_per_m2": 14.7, "asymmetry": 0.96, "isotope": "95Mo", "quadrupole_coupling_size_MHz": 7.83, "highest_NQR_line_MHz": 2.09}, "P1": {"Vzz_1e21_V_per_m2": -0.86, "asymmetry": 0.06}, "P2": {"Vzz_1e21_V_per_m2": -1.06, "asymmetry": 0.57}, "O1": {"Vzz_1e21_V_per_m2": 10.4, "asymmetry": 0.1, "Vzz_axis": "towards a neighbouring P", "isotope": "17O", "quadrupole_coupling_size_MHz": 6.41, "highest_NQR_line_MHz": 1.92}, "O2": {"Vzz_1e21_V_per_m2": 10.3, "asymmetry": 0.12, "Vzz_axis": "at 12° to its shortest bond (to P)", "isotope": "17O", "quadrupole_coupling_size_MHz": 6.36, "highest_NQR_line_MHz": 1.9}, "O3": {"Vzz_1e21_V_per_m2": 11.3, "asymmetry": 0.01, "Vzz_axis": "towards a neighbouring P", "isotope": "17O", "quadrupole_coupling_size_MHz": 7.02, "highest_NQR_line_MHz": 2.1}, "O4": {"Vzz_1e21_V_per_m2": 8.97, "asymmetry": 0.48, "Vzz_axis": "towards a neighbouring P", "isotope": "17O", "quadrupole_coupling_size_MHz": 5.55, "highest_NQR_line_MHz": 1.6}, "O5": {"Vzz_1e21_V_per_m2": 6.01, "asymmetry": 0.73, "Vzz_axis": "towards a neighbouring Mo", "isotope": "17O", "quadrupole_coupling_size_MHz": 3.72, "highest_NQR_line_MHz": 1.03}, "O6": {"Vzz_1e21_V_per_m2": -4.92, "asymmetry": 0.78, "Vzz_axis": "along b", "isotope": "17O", "quadrupole_coupling_size_MHz": 3.04, "highest_NQR_line_MHz": 0.834}, "O7": {"Vzz_1e21_V_per_m2": 1.79, "asymmetry": 0.6, "Vzz_axis": "along b", "isotope": "17O", "quadrupole_coupling_size_MHz": 1.11, "highest_NQR_line_MHz": 0.313}, "O8": {"Vzz_1e21_V_per_m2": -2.02, "asymmetry": 0.91, "Vzz_axis": "towards a neighbouring Mo", "isotope": "17O", "quadrupole_coupling_size_MHz": 1.25, "highest_NQR_line_MHz": 0.336}, "O9": {"Vzz_1e21_V_per_m2": -4.73, "asymmetry": 0.6, "Vzz_axis": "at 86° to its shortest bond (to Mo)", "isotope": "17O", "quadrupole_coupling_size_MHz": 2.93, "highest_NQR_line_MHz": 0.829}, "O10": {"Vzz_1e21_V_per_m2": 10.2, "asymmetry": 0.33, "Vzz_axis": "towards a neighbouring P", "isotope": "17O", "quadrupole_coupling_size_MHz": 6.33, "highest_NQR_line_MHz": 1.86}, "O11": {"Vzz_1e21_V_per_m2": 9.65, "asymmetry": 0.29, "Vzz_axis": "at 12° to its shortest bond (to P)", "isotope": "17O", "quadrupole_coupling_size_MHz": 5.97, "highest_NQR_line_MHz": 1.76}}}, "ground_state": {"method": "r²SCAN+U", "program": "dft", "energy_above_hull_meV_per_atom": 1, "magnetic_order": "ferrimagnetic"}, "notes_on_the_results": {"notes": ["By Löwdin's projections, O1's p orbital along the axis of Vzz holds 1.53 electrons, and the two across it 1.78 each on average; O2's p orbital along the axis of Vzz holds 1.53 electrons, and the two across it 1.77 each on average; O3's p orbital along the axis of Vzz holds 1.54 electrons, and the two across it 1.80 each on average. These counts move charge from anions to cations, so they compare only between sites with like neighbours, and to about 0.03 electron. In our tests such counts followed large changes of a gradient, but not always those of about 10%.", "Where the asymmetry is near 1, Vzz's sign and axis say little.", "The remaining notes are on the crystal's structure and ground state.", "Its opposed Mo moments are equal, as in an antiferromagnet, and it counts as ferrimagnetic only because no symmetry relates their sites.", "The electrons with a U may settle in several states, and this is the lowest that a search found in this cell.", "A U works against bonds between atoms of Mo or W, and favours moments in their place: in our tests with r²SCAN, it removed the pairs of MoO₂'s measured structure, and took the real La₂Mo₂O₇ from 9 to 67 meV per atom above the hull. Here such atoms have moments and lie near enough to bond, so those moments, the structure and any gap may be false, and the crystal may seem more stable than it is."]}, "run_times": {"this_property": ["r²SCAN+U single point with electric field gradients (40 atoms, 72 k-points, spin-polarised): 78 s on 16 vCPUs (AMD EPYC).", "r²SCAN+U single point (40 atoms, 72 k-points, spin-polarised): 65 s on 16 vCPUs (AMD EPYC).", "Together these used 38 vCPU-minutes."]}}